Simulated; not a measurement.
{"series": "Guests put into the same voids of amorphous TaC, in which only the guest changes", "guest": "Zr", "host": "amorphous TaC", "what": "One extra Zr atom, put in turn into each cell's roomiest void and the roomiest that lies 4.5 Å or more from that, and the lowest way that was found out of the place in which it comes to rest. That can be the site of a host atom, which it has pushed away. These are single hops, often uphill or with neighbours moving too, and not a path across the film.", "method": "Plane-wave PAW DFT in our DFT code, in neutral cells at the host's own lattice, with a Gaussian smearing of 0.1 eV and no vibrational terms. r²SCAN relaxed the atoms to about 0.025 eV/Å, and ran climbing-image elastic bands to 0.06, at the one k-point (¼, ¼, ¼) and without the program's default test that a top has only one unstable direction. Its energies are single points with a search for lower electronic states, on a shifted 2×2×2 mesh, with a smooth cutoff centred on 510 eV, and are extrapolated to no smearing. PBEsol and RPBE have the same structures, scaled to the host's volume in that functional, with no relaxation or search of their own, so a very low barrier can come out negative. They start from r²SCAN's state, or for a foreign guest from V to Ni afresh, with a moment on it.", "search": "The learned potential PET-MAD-S 1.6 let the guest fall, up to six times, to any lower state that it found within 2 Å or behind a barrier under 0.3 eV. It then pulled it in up to 16 directions until it rested in a well 2 Å or more away, and relaxed up to six of those paths. r²SCAN ran up to four of the lowest. From r²SCAN's start, another learned potential then made bands to up to 32 points around the guest, and r²SCAN ran up to three of the lowest. Where r²SCAN met a lower start, both searches proposed again from there, for up to six rounds in all. r²SCAN's lowest band from the last start that moves the guest 1.8 Å or more is given, with any that ends in a well preferred. In 1 of the voids a like guest's result pointed to a much lower path or site, so its path, or its whole structure with this guest in its place, was tried too, with more rounds from any lower start. ", "definitions": "The solution energy is the cell's with the guest, less the host's and that of an atom of the guest's element. Where the host relaxed to a lower state once the guest was taken out, that state is the reference (host_settled_by_eV). The barrier is the path's top over its start, and the top over the element is the sum of those two. Any settling of the glass along the path counts in its top and end. Where the guest's resting place includes the chief moves of a still lower state, which the same cell reached once a guest was taken out in another run, that one is the reference (host_settled_in_another_run_by_eV). An element's reference is its crystal, relaxed in each functional: hexagonal close-packed Zr. A rate is (kT/h) exp(−barrier/kT), with that prefactor assumed, for a guest that is already at the start. It ignores the hop back, and so is no rate of diffusion. Neighbours lie within 0.45 Å of the sum of the two covalent radii. Charges and volumes are Bader's, and are null where the program warned of unstable basins at or beside the guest, and for Be, whose charges proved erratic. Moments are Hirshfeld's, and in a host that is otherwise no magnet a small one on the cell alone may be an artefact. atoms_near lists those within 3.6 Å of the guest, by their x, y and z from it in Å. band is at the one k-point, and gives each image's distance of the guest from its start in Å, and its energy in eV. Of the other bands, an unfinished one was usually stopped as too high, so its top is no saddle, and one to no well ends under 0.05 eV below its top. band's_warnings are the program's own codes. estimated_change_at_a_relaxed_volume_eV comes from the pressures and the bulk modulus, and isn't included in any value.", "lab_check": "This missed its check. It rests on three loose measurements of Cu's activation energy, with a mark of 25% on average. The last probably includes the energy of solution, and our mean top over the element is 58% under it. We found no value that we could use for amorphous Ta–N, Ta–Si–N, Ti–Si–N, W–N or a carbide. In 32 scored cases in metallic glasses the same barrier was on average 53% off, and too low in all. So these single hops' barriers and rates shouldn't be taken for those of long-range diffusion. No solution energy was checked.", "known_errors": "Sites differ, so in nitrides and carbides a case's mean solution energy has a standard error of about 0.24 eV (34% of its typical size), and its mean barrier one of 0.23 eV (18%). In other hosts those are 0.16 eV (26%) and 0.18 eV (16%). A missed path leaves a barrier too high, and a missed site leaves a solution energy too high and usually its barrier too low. A settling of the glass that no run exposed counts as binding, and leaves a solution energy too low. The later rounds of the search lowered the first round's top by over 0.1 eV in 161 of 791 voids. In 5% of hops the motion across the top is chiefly the host's, so the barrier of the guest's own step may differ. In 15 cases, a search twice as hard from another seed moved 90 solution energies by a mean of 0.24 eV (31% of their mean size): 22 down and 14 up by over 0.1 eV, and at worst by 2.0. It moved 88 barriers by a mean of 0.29 eV (22% of their mean size): 22 down and 24 up by over 0.1 eV, and at worst by 2.5. It moved those 15 cases' mean barriers by a mean of 0.16 eV (12% of their mean size). Going from the one k-point to the mesh moved 1309 barriers of voids and vacancies by a mean of 0.05 eV (5% of their mean size), and a 3×3×3 mesh then moved 16 voids' barriers by a mean of 0.02 eV (1% of their mean size). VASP's r²SCAN, on the same structures, differed from 23 barriers by a mean of 0.005 eV (0.5% of their mean size). The test of a top's order left 13 voids' barriers unchanged, 12 of them in metallic glasses. Three more, in trial cells of nitrides, gave no comparison, as the repeat found a lower start. No larger cell was tried.", "the_host": {"cells": "3 periodic cells with no surface, chosen from four or five for a low energy and no strong Bragg peak, though so small a cell can be partly ordered or demixed. Learned potentials quenched them from the melt (NEP89, under 1 GPa, at about 800 K/ps; PET-MAD-S 1.6 at about 400 K/ps). The learned PET-MAD-S 1.6 annealed each briefly and kept whichever of 440 or more local disturbances, swaps of unlike atoms among them, lowered it, and r²SCAN relaxed it to about zero stress. Such a glass can still settle further, and a deposited film can be more porous, less pure or crystalline.", "atoms_in_a_cell": {"C": 56, "Ta": 56}, "in_r²SCAN_without_spin": {"density_g_cm3": 13.17, "one_cell's_rough_bulk_modulus_GPa": 240, "states_at_the_Fermi_level_per_eV_and_atom": 0.29, "mean_Bader_charges_e": {"C": -1.66, "Ta": 1.66}}}, "over_the_voids": {"solution_energy_eV": {"count": 6, "mean": {"PBEsol": -2.28, "RPBE": -1.7}, "r²SCAN's_range": [-3.33, -0.59], "r²SCAN's_standard_error": 0.45, "methods'_agreement_beyond_0.05_eV": {"on_each_member's_sign": {"agree": 6, "disagree": 0}, "on_each_pair's_order": {"agree": 14, "disagree": 0, "too_close_to_tell": 1}}}, "barrier_eV": {"count": 6, "mean": {"r²SCAN": 2.54, "PBEsol": 2.47, "RPBE": 2.34}, "r²SCAN's_range": [1.29, 3.62], "r²SCAN's_standard_error": 0.4, "methods'_agreement_beyond_0.05_eV": {"on_each_member's_sign": {"agree": 6, "disagree": 0}, "on_each_pair's_order": {"agree": 14, "disagree": 1}}}, "top_over_the_element_eV": {"count": 6, "mean": {"PBEsol": 0.19, "RPBE": 0.64}, "r²SCAN's_range": [-1.01, 2.91], "r²SCAN's_standard_error": 0.53, "methods'_agreement_beyond_0.05_eV": {"on_each_member's_sign": {"agree": 4, "disagree": 1, "too_close_to_tell": 1}, "on_each_pair's_order": {"agree": 15, "disagree": 0}}}}, "voids": [{"cell": 1, "solution_energy_eV": {"PBEsol": -2.79, "RPBE": -2.23}, "barrier_eV": {"r²SCAN": 2.98, "PBEsol": 2.73, "RPBE": 2.66}, "top_over_the_element_eV": {"PBEsol": -0.07, "RPBE": 0.44}, "end_over_start_eV": {"r²SCAN": 2.73, "PBEsol": 2.63, "RPBE": 2.49}, "log10_of_the_hop's_rate_per_s": {"100 °C": {"r²SCAN": -27.3, "PBEsol": -24.0, "RPBE": -23.1, "spread": 4.2}, "400 °C": {"r²SCAN": -9.1, "PBEsol": -7.3, "RPBE": -6.8, "spread": 2.3}}, "host_settled_in_another_run_by_eV": {"r²SCAN": 0.82}, "in_r²SCAN": {"start's_distance_from_the_void_Å": 1.7, "at_the_start": {"neighbours": {"C": {"count": 5, "shortest_Å": 2.25, "mean_Å": 2.52}, "Ta": {"count": 11, "shortest_Å": 3.03, "mean_Å": 3.36}}, "charge_e": 1.66, "volume_Å³": 14.8, "moment_μB": 0.0, "atoms_near": "C -0.03 -1.49 -1.68; C -0.62 0.45 2.18; C 2.27 0.74 -0.84; C -0.55 -2.34 1.17; C -2.73 -0.67 0.31; Ta -2.54 1.17 1.16; Ta 0.88 -1.28 2.63; Ta 1.04 -2.91 -0.03; Ta 2.10 -1.03 -2.08; Ta -0.66 0.07 -3.10; Ta 3.21 -0.44 0.69; Ta 1.18 1.68 2.69; Ta 1.54 1.91 -2.48"}, "host_atoms_displaced_over_1_Å_at_the_start": {"C": 2, "Ta": 1}, "rise_in_the_cell's_pressure_on_insertion_GPa": 1.13, "estimated_change_at_a_relaxed_volume_eV": {"solution_energy": -0.06, "barrier": -0.03}, "at_the_top": {"neighbours": {"C": {"count": 6, "shortest_Å": 2.26, "mean_Å": 2.57}, "Ta": {"count": 9, "shortest_Å": 2.78, "mean_Å": 3.15}}, "charge_e": 1.51, "volume_Å³": 14.4, "moment_μB": 0.0, "atoms_near": "C -0.04 -1.68 1.51; C 1.70 0.95 1.23; C -0.61 1.78 -1.68; C -2.40 -0.65 -0.86; C 2.09 0.82 -1.55; Ta 1.31 2.43 -0.24; Ta -1.04 -0.13 -2.58; C -0.67 2.75 0.87; Ta -2.02 -2.01 0.87; Ta 1.69 -0.84 2.39; Ta 0.09 1.63 2.61; Ta -2.52 1.79 -0.47; Ta 3.12 -0.26 -0.08; Ta 1.99 -0.95 -2.77"}, "moving_most_across_the_top": "the guest", "at_the_end": {"neighbours": {"C": {"count": 5, "shortest_Å": 2.28, "mean_Å": 2.45}, "Ta": {"count": 8, "shortest_Å": 2.81, "mean_Å": 3.1}}, "charge_e": 1.4, "volume_Å³": 14.6, "moment_μB": 0.0}, "jump_Å": 3.3, "neighbours_left_behind": 11, "other_atoms_that_moved_over_1_Å": ["C 1.9", "C 1.2", "C 1.2"], "band": [[0.0, 0.0], [0.2, 0.23], [0.5, 0.52], [0.5, 0.6], [0.5, 0.49], [0.7, 0.68], [1.5, 1.9], [2.3, 2.4], [2.6, 2.64], [2.9, 3.0], [3.3, 2.79]], "moved_with_spin": false, "rise_in_the_cell's_pressure_from_start_to_top_GPa": 0.4}}, {"cell": 1, "doubts": ["Some of these results are doubtful; see the notes after them."], "solution_energy_eV": {"PBEsol": -2.89, "RPBE": -2.26}, "barrier_eV": {"r²SCAN": 3.62, "PBEsol": 3.58, "RPBE": 3.31}, "top_over_the_element_eV": {"RPBE": 1.06}, "end_over_start_eV": {"r²SCAN": 3.35, "PBEsol": 3.28, "RPBE": 3.06}, "log10_of_the_hop's_rate_per_s": {"100 °C": {"r²SCAN": -36.0, "PBEsol": -35.4, "RPBE": -31.9, "spread": 4.1}, "400 °C": {"r²SCAN": -14.0, "PBEsol": -13.6, "RPBE": -11.7, "spread": 2.3}}, "host_settled_by_eV": {"r²SCAN": 2.64}, "in_r²SCAN": {"start's_distance_from_the_void_Å": 1.8, "at_the_start": {"neighbours": {"C": {"count": 5, "shortest_Å": 2.2, "mean_Å": 2.45}, "Ta": {"count": 11, "shortest_Å": 2.83, "mean_Å": 3.32}}, "charge_e": 1.68, "volume_Å³": 14.0, "moment_μB": 0.0, "atoms_near": "C 1.62 -0.03 1.48; C 0.27 2.31 -0.48; C 1.99 0.39 -1.34; C -1.54 -0.56 1.81; C -1.31 -2.26 -1.06; Ta -1.39 -0.44 -2.43; Ta 2.30 1.92 0.29; Ta -0.01 0.26 3.06; Ta 2.98 -0.97 0.05; Ta -2.55 -1.84 0.50; Ta 1.00 1.78 -2.64; Ta -1.76 2.65 -1.15; Ta -3.02 0.94 1.26; Ta 1.79 -1.20 -2.79"}, "host_atoms_displaced_over_1_Å_at_the_start": {"C": 7, "Ta": 3}, "rise_in_the_cell's_pressure_on_insertion_GPa": 0.81, "estimated_change_at_a_relaxed_volume_eV": {"solution_energy": -0.02, "barrier": -0.17}, "at_the_top": {"neighbours": {"C": {"count": 6, "shortest_Å": 2.15, "mean_Å": 2.52}, "Ta": {"count": 8, "shortest_Å": 2.77, "mean_Å": 3.14}}, "charge_e": 1.48, "volume_Å³": 14.1, "moment_μB": 0.0}, "moving_most_across_the_top": "C, 2.6 Å from the guest", "at_the_end": {"neighbours": {"C": {"count": 5, "shortest_Å": 2.11, "mean_Å": 2.45}, "Ta": {"count": 8, "shortest_Å": 2.76, "mean_Å": 3.05}}, "charge_e": 1.36, "volume_Å³": 14.1, "moment_μB": 0.0}, "jump_Å": 2.8, "neighbours_left_behind": 11, "other_atoms_that_moved_over_1_Å": ["C 1.5", "C 1.4"], "band": [[0.0, 0.0], [0.2, 0.15], [0.8, 0.88], [1.3, 1.5], [1.8, 1.66], [1.9, 2.09], [2.0, 2.65], [2.1, 3.41], [2.3, 3.68], [2.6, 3.48], [2.8, 3.39]], "proposed_paths_that_gave_no_band": 1, "moved_with_spin": false, "rise_in_the_cell's_pressure_from_start_to_top_GPa": 2.22}, "notes_on_the_results": {"doubts": ["The host settled by 2.6 eV around this guest, so its cell is no longer quite the one that other guests met."]}}, {"cell": 2, "solution_energy_eV": {"PBEsol": -1.3, "RPBE": -0.73}, "barrier_eV": {"r²SCAN": 1.29, "PBEsol": 1.62, "RPBE": 1.28}, "top_over_the_element_eV": {"r²SCAN": 0.59, "PBEsol": 0.32, "RPBE": 0.55}, "end_over_start_eV": {"r²SCAN": -0.86, "PBEsol": -0.66, "RPBE": -0.81}, "log10_of_the_hop's_rate_per_s": {"100 °C": {"r²SCAN": -4.5, "PBEsol": -9.0, "RPBE": -4.4, "spread": 4.6}, "400 °C": {"r²SCAN": 3.5, "PBEsol": 1.0, "RPBE": 3.6, "spread": 2.6}}, "in_r²SCAN": {"start's_distance_from_the_void_Å": 0.1, "at_the_start": {"neighbours": {"C": {"count": 6, "shortest_Å": 2.22, "mean_Å": 2.37}, "Ta": {"count": 12, "shortest_Å": 2.76, "mean_Å": 3.11}}, "charge_e": 1.6, "volume_Å³": 11.3, "moment_μB": 0.0}, "host_atoms_displaced_over_1_Å_at_the_start": {}, "rise_in_the_cell's_pressure_on_insertion_GPa": 1.98, "estimated_change_at_a_relaxed_volume_eV": {"solution_energy": -0.07, "barrier": -0.14}, "at_the_top": {"neighbours": {"C": {"count": 6, "shortest_Å": 2.29, "mean_Å": 2.44}, "Ta": {"count": 11, "shortest_Å": 2.82, "mean_Å": 3.12}}, "charge_e": 1.59, "volume_Å³": 12.5, "moment_μB": 0.0}, "moving_most_across_the_top": "C, 2.4 Å from the guest", "at_the_end": {"neighbours": {"C": {"count": 5, "shortest_Å": 2.15, "mean_Å": 2.31}, "Ta": {"count": 9, "shortest_Å": 2.88, "mean_Å": 3.05}}, "charge_e": 1.7, "volume_Å³": 11.9, "moment_μB": 0.0}, "jump_Å": 3.42, "neighbours_left_behind": 13, "other_atoms_that_moved_over_1_Å": ["C 1.4"], "band": [[0.0, 0.0], [0.4, 1.0], [0.5, 1.34], [0.5, 1.25], [0.9, 1.26], [1.1, 0.77], [1.7, 0.41], [3.0, -0.54], [3.3, -0.15], [3.4, -0.55], [3.4, -0.88]], "other_bands'_tops_eV": ["2.16", "2.96", "2.80 (unfinished)", "3.43 (unfinished)", "4.88 (unfinished)"], "moved_with_spin": false, "rise_in_the_cell's_pressure_from_start_to_top_GPa": 1.51}}, {"cell": 2, "solution_energy_eV": {"r²SCAN": -1.56, "PBEsol": -1.96, "RPBE": -1.54}, "barrier_eV": {"r²SCAN": 1.55, "PBEsol": 1.4, "RPBE": 1.46}, "top_over_the_element_eV": {"r²SCAN": -0.01, "PBEsol": -0.56, "RPBE": -0.08}, "end_over_start_eV": {"r²SCAN": 1.25, "PBEsol": 1.07, "RPBE": 1.19}, "log10_of_the_hop's_rate_per_s": {"100 °C": {"r²SCAN": -8.0, "PBEsol": -6.0, "RPBE": -6.8, "spread": 2.0}, "400 °C": {"r²SCAN": 1.5, "PBEsol": 2.7, "RPBE": 2.2, "spread": 1.2}}, "in_r²SCAN": {"start's_distance_from_the_void_Å": 2.3, "at_the_start": {"neighbours": {"C": {"count": 5, "shortest_Å": 2.15, "mean_Å": 2.31}, "Ta": {"count": 9, "shortest_Å": 2.88, "mean_Å": 3.05}}, "charge_e": 1.7, "volume_Å³": 11.9, "moment_μB": 0.0, "atoms_near": "C -0.99 1.24 -1.45; C -2.07 -0.49 0.69; C 0.15 -1.71 -1.57; C 0.57 1.98 1.19; C 2.33 -0.67 0.38; Ta 1.28 -2.58 -0.03; Ta -1.33 -0.55 -2.51; Ta 2.35 1.76 0.04; Ta 1.63 -0.43 2.49; Ta -1.33 -1.56 2.23; Ta -0.93 2.95 -0.20; Ta -2.98 0.94 -0.40; Ta -0.75 1.50 2.77; Ta 0.92 1.49 -2.73; C 0.65 -2.41 2.08; C 3.54 -0.27 -0.28"}, "host_atoms_displaced_over_1_Å_at_the_start": {"C": 1}, "rise_in_the_cell's_pressure_on_insertion_GPa": 3.04, "estimated_change_at_a_relaxed_volume_eV": {"solution_energy": -0.16, "barrier": 0.02}, "at_the_top": {"neighbours": {"C": {"count": 5, "shortest_Å": 2.23, "mean_Å": 2.47}, "Ta": {"count": 9, "shortest_Å": 2.79, "mean_Å": 3.17}}, "charge_e": 1.58, "volume_Å³": 14.0, "moment_μB": 0.0, "atoms_near": "C -1.52 0.96 1.32; C 1.11 -0.97 -1.90; C 1.20 -1.16 1.79; C -0.04 1.92 -1.53; Ta 2.29 -1.58 -0.24; C -1.42 -2.02 1.33; Ta -0.32 0.31 -2.81; Ta -0.86 -0.47 2.70; Ta -2.08 1.93 -0.54; Ta 2.29 0.64 1.89; C 3.27 0.30 0.06; Ta -3.13 -0.65 0.92; C 1.54 2.84 0.99; Ta 0.00 2.51 2.35; Ta 0.44 -3.14 1.55"}, "moving_most_across_the_top": "the guest", "at_the_end": {"neighbours": {"C": {"count": 4, "shortest_Å": 2.31, "mean_Å": 2.41}, "Ta": {"count": 12, "shortest_Å": 2.8, "mean_Å": 3.32}}, "charge_e": 1.55, "volume_Å³": 14.0, "moment_μB": 0.0}, "jump_Å": 2.22, "neighbours_left_behind": 7, "other_atoms_that_moved_over_1_Å": ["C 1.7", "C 1.2"], "band": [[0.0, 0.0], [0.0, 0.08], [0.2, 0.58], [0.3, 0.63], [0.4, 0.19], [1.3, 1.51], [2.2, 1.24]], "other_bands'_tops_eV": ["3.57", "4.03", "4.22 (unfinished)", "5.58 (unfinished)"], "moved_with_spin": false, "rise_in_the_cell's_pressure_from_start_to_top_GPa": -0.17}}, {"cell": 3, "doubts": ["Some of these results are doubtful; see the notes after them."], "solution_energy_eV": {"r²SCAN": -3.33, "PBEsol": -3.76, "RPBE": -2.98}, "barrier_eV": {"r²SCAN": 2.32, "PBEsol": 2.17, "RPBE": 2.09}, "top_over_the_element_eV": {"r²SCAN": -1.01, "PBEsol": -1.59, "RPBE": -0.88}, "end_over_start_eV": {"r²SCAN": 2.01, "PBEsol": 1.94, "RPBE": 1.68}, "log10_of_the_hop's_rate_per_s": {"100 °C": {"r²SCAN": -18.5, "PBEsol": -16.5, "RPBE": -15.4, "spread": 3.1}, "400 °C": {"r²SCAN": -4.2, "PBEsol": -3.1, "RPBE": -2.5, "spread": 1.7}}, "host_settled_by_eV": {"r²SCAN": 1.54}, "in_r²SCAN": {"start's_distance_from_the_void_Å": 0.4, "at_the_start": {"neighbours": {"C": {"count": 6, "shortest_Å": 2.24, "mean_Å": 2.5}, "Ta": {"count": 12, "shortest_Å": 2.91, "mean_Å": 3.34}}, "charge_e": 1.8, "volume_Å³": 13.5, "moment_μB": 0.0}, "host_atoms_displaced_over_1_Å_at_the_start": {"C": 4, "Ta": 4}, "rise_in_the_cell's_pressure_on_insertion_GPa": 0.29, "estimated_change_at_a_relaxed_volume_eV": {"solution_energy": -0.02, "barrier": -0.06}, "at_the_top": {"neighbours": {"C": {"count": 7, "shortest_Å": 2.13, "mean_Å": 2.51}, "Ta": {"count": 8, "shortest_Å": 2.86, "mean_Å": 3.16}}, "charge_e": 1.81, "volume_Å³": 12.8, "moment_μB": 0.0, "atoms_near": "C -1.64 0.13 -1.36; C 0.09 1.02 2.04; C 0.91 -2.03 0.65; C -1.64 1.51 -0.83; C 1.49 0.53 -2.18; C 0.90 2.12 1.67; Ta -0.16 -0.59 -2.79; Ta 1.45 -0.76 2.35; C -2.10 -1.62 1.17; Ta -1.21 2.52 1.02; Ta 2.67 -1.41 -0.56; C 2.98 0.03 1.00; Ta -1.59 -0.14 2.74; Ta -3.24 -0.13 0.14; Ta 0.41 -3.29 -1.03; Ta -0.64 -2.94 1.95"}, "moving_most_across_the_top": "the guest", "at_the_end": {"neighbours": {"C": {"count": 5, "shortest_Å": 2.13, "mean_Å": 2.33}, "Ta": {"count": 9, "shortest_Å": 2.91, "mean_Å": 3.1}}, "charge_e": 1.68, "volume_Å³": 12.9, "moment_μB": 0.0}, "jump_Å": 3.34, "neighbours_left_behind": 14, "other_atoms_that_moved_over_1_Å": [], "band": [[0.0, 0.0], [0.4, 0.17], [1.0, 0.64], [1.8, 1.72], [2.6, 2.49], [3.2, 2.07], [3.3, 1.95]], "other_bands'_tops_eV": ["2.50", "2.50"], "moved_with_spin": false, "rise_in_the_cell's_pressure_from_start_to_top_GPa": 0.59}, "notes_on_the_results": {"doubts": ["The host settled by 1.5 eV around this guest, so its cell is no longer quite the one that other guests met."]}}, {"cell": 3, "solution_energy_eV": {"r²SCAN": -0.59, "PBEsol": -0.95, "RPBE": -0.5}, "barrier_eV": {"r²SCAN": 3.5, "PBEsol": 3.29, "RPBE": 3.22}, "top_over_the_element_eV": {"r²SCAN": 2.91, "PBEsol": 2.34, "RPBE": 2.72}, "end_over_start_eV": {"r²SCAN": 1.56, "PBEsol": 1.58, "RPBE": 1.47}, "log10_of_the_hop's_rate_per_s": {"100 °C": {"r²SCAN": -34.3, "PBEsol": -31.6, "RPBE": -30.6, "spread": 3.7}, "400 °C": {"r²SCAN": -13.0, "PBEsol": -11.5, "RPBE": -11.0, "spread": 2.0}}, "in_r²SCAN": {"start's_distance_from_the_void_Å": 0.4, "at_the_start": {"neighbours": {"C": {"count": 6, "shortest_Å": 2.22, "mean_Å": 2.42}, "Ta": {"count": 8, "shortest_Å": 2.79, "mean_Å": 3.01}}, "charge_e": 1.42, "volume_Å³": 12.6, "moment_μB": 0.0, "atoms_near": "C 1.75 -1.04 -0.90; C -1.45 -0.61 -1.62; C -1.10 -1.81 -0.84; C 1.36 1.19 1.53; C 1.59 -0.09 -1.95; Ta 0.19 2.73 0.55; Ta 0.74 -2.72 0.07; C -1.70 1.91 1.25; Ta -0.46 0.55 2.80; Ta -2.66 1.06 -0.62; Ta -2.10 -1.62 1.42; Ta 2.82 0.98 -0.49; Ta 0.49 1.63 -2.51; C -1.18 2.70 -1.46; C 1.66 2.90 -0.97"}, "host_atoms_displaced_over_1_Å_at_the_start": {}, "rise_in_the_cell's_pressure_on_insertion_GPa": 2.06, "estimated_change_at_a_relaxed_volume_eV": {"solution_energy": -0.09, "barrier": -0.1}, "at_the_top": {"neighbours": {"C": {"count": 6, "shortest_Å": 2.05, "mean_Å": 2.35}, "Ta": {"count": 10, "shortest_Å": 2.67, "mean_Å": 3.23}}, "charge_e": 1.53, "volume_Å³": 12.3, "moment_μB": 0.0, "atoms_near": "C -2.04 -0.21 0.04; C 1.95 0.55 -0.58; C 1.97 -0.34 0.71; C -1.46 -1.39 0.89; Ta 0.46 2.43 -1.01; Ta 0.71 -1.98 1.73; C 0.24 -1.76 -2.09; Ta -1.90 0.56 -2.02; C -0.20 -0.54 -2.78; Ta 2.41 -1.56 -1.17; Ta -0.54 -3.15 -0.53; Ta -2.61 1.66 0.95; Ta 2.77 1.67 1.00; Ta 0.08 2.92 1.87; C -1.20 3.36 0.07"}, "moving_most_across_the_top": "the guest", "at_the_end": {"neighbours": {"C": {"count": 6, "shortest_Å": 2.11, "mean_Å": 2.21}, "Ta": {"count": 8, "shortest_Å": 2.65, "mean_Å": 3.11}}, "charge_e": 1.52, "volume_Å³": 11.1, "moment_μB": 0.0}, "jump_Å": 2.66, "neighbours_left_behind": 8, "other_atoms_that_moved_over_1_Å": [], "band": [[0.0, 0.0], [0.0, 0.25], [0.1, 0.4], [0.2, 0.92], [0.9, 2.09], [1.7, 3.43], [2.4, 2.19], [2.6, 1.54], [2.7, 1.52], [2.7, 1.49], [2.7, 1.39]], "other_bands'_tops_eV": ["3.43"], "moved_with_spin": false, "rise_in_the_cell's_pressure_from_start_to_top_GPa": 1.06}}], "run_times": ["a search for paths on the learned potential PET-MAD-S 1.6 (113 atoms): 3,972 s on 16 vCPUs (AMD EPYC).", "r²SCAN relaxations and elastic bands in our DFT code, for a guest in a void, 13 runs (113 atoms): 31 to 131 s each on one H100.", "searches for saddles and their ends with a learned potential, and not DFT, 7 runs (113 atoms): 20 to 70 s each on one shared H100.", "searches for lower electronic states, and single points in r²SCAN, PBEsol and RPBE, in our DFT code, 9 runs (112 to 113 atoms): 33 to 114 s each on one H100.", "a search for paths on the learned potential PET-MAD-S 1.6 (113 atoms): 2,061 s on 4 vCPUs (AMD EPYC).", "r²SCAN relaxation of an element's crystal in our DFT code (2 atoms): 12 s on 8 vCPUs (AMD EPYC).", "PBEsol relaxation of an element's crystal in our DFT code (2 atoms): 8 s on 8 vCPUs (AMD EPYC).", "RPBE relaxation of an element's crystal in our DFT code (2 atoms): 9 s on 8 vCPUs (AMD EPYC).", "searches for lower electronic states, and single points in r²SCAN, PBEsol and RPBE, in our DFT code, 2 runs (112 atoms): 33 to 38 s each on one H200."]}